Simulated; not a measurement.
{"formula": "CaLaFeSbO6", "space_group": "P1", "property": "surface energy and band edges", "of": {"face": "(1 0 0)", "terminations": ["2 O, with O at 0.56 Å beneath it as cut", "O, with O at 0.11 Å, O at 0.68 Å and CaLaFeSb at 1.20 Å beneath it as cut"]}, "method": {"name": "r²SCAN+U (U = 2.5 eV on Fe) on a slab, with HSE06 for the band edges that are marked so", "program": "dft", "known_error": "Magnets with a gap are untested, and on ten faces of other crystals ionisation energies were on average 0.8 eV too low in r²SCAN and 0.4 eV off in HSE06, and up to 1.7 and 1.1 too low. No slab in those tests had a U."}, "notes": ["Those differ slightly, which adds to the error of any difference between the runs, and can by itself fail a check.", "The slab was started in the crystal's magnetic order, and no other was tried at the face.", "The band edges are the crystal's own, and leave out the face's states in the gap, which either side may hold.", "The moments are sizes, for each element's outermost atoms, however deep those lie. Each is within a sphere whose radius is about 0.4 of its atom's shortest bond, so a change in that bond at the face changes the value by that alone.", "The cut breaks 6.6 Ca–O (2.34 to 2.59 Å), 6.6 La–O (2.38 to 2.73 Å), 4.4 Fe–O (2.07 to 2.19 Å) and 4.4 Sb–O (1.98 to 2.00 Å) bonds per nm², for the two new faces together.", "The slab's two sides differ, so its energy and stress are their means, and any pair of numbers is in the order of the terminations.", "The slab is bare and stoichiometric. A learned potential (PET-OMat) chose its cut and starting positions, from which r²SCAN+U relaxed it, with its middle held. A reconstruction may have been missed.", "The values leave out spin–orbit coupling.", "The remaining notes are on the crystal's structure and ground state.", "In our tests on oxides, the gap in r²SCAN with a U missed measured ones by 0.5 eV on average, and was about as often too wide as too narrow.", "r²SCAN+U can choose the wrong magnetic order, or give one to a crystal that really has none."], "caution": "Some of these results are doubtful; see the notes after them.", "values": {"mean_surface_energy_J_per_m2": 1.37, "ionisation_energy_eV": [4.56, 4.55], "electron_affinity_eV": [2.35, 2.34], "ionisation_energy_hse06_eV": [4.74, 4.74], "electron_affinity_hse06_eV": [2.02, 2.03], "empty_surface_states_below_conduction_bottom_eV": 1.06, "mean_tensile_surface_stress_averaged_over_directions_N_per_m": 1.7, "outer_atoms_move_out_from_slab_middle_A": [{"O": -0.27}, {"O": -0.28}], "moment_within_spheres_of_topmost_atoms_μB": [{"Fe": 3.27}, {"Fe": 3.28}], "their_moment_within_spheres_in_the_crystal_μB": [{"Fe": 3.42}, {"Fe": 3.43}]}, "structure": {"cell": {"a": 5.555, "b": 5.691, "c": 8.011, "alpha": 90.35, "beta": 90.38, "gamma": 91.66}, "sites": [["Ca", "1a", 0, 0, 0], ["Ca", "1a", 0.4909, 0.3951, 0.4963], ["La", "1a", 0.0164, 0.903, 0.4952], ["La", "1a", 0.5282, 0.4922, 0.9955], ["Fe", "1a", 0.0116, 0.4474, 0.2477], ["Fe", "1a", 0.5119, 0.9473, 0.7467], ["Sb", "1a", 0.0128, 0.4461, 0.7458], ["Sb", "1a", 0.5088, 0.9494, 0.245], ["O", "1a", 0.1054, 0.411, 0.9843], ["O", "1a", 0.208, 0.1707, 0.6902], ["O", "1a", 0.2272, 0.1438, 0.2922], ["O", "1a", 0.305, 0.6474, 0.6974], ["O", "1a", 0.3141, 0.6569, 0.2977], ["O", "1a", 0.4106, 0.9192, 0.0079], ["O", "1a", 0.5991, 0.9827, 0.4839], ["O", "1a", 0.7108, 0.2373, 0.1976], ["O", "1a", 0.7257, 0.2396, 0.7941], ["O", "1a", 0.7947, 0.7578, 0.1978], ["O", "1a", 0.8252, 0.7278, 0.8039], ["O", "1a", 0.908, 0.4774, 0.5096]], "relaxed_in": "r²SCAN+U (U = 2.5 eV on Fe)", "starting_structure": "a calculated one from the Materials Project", "slab": {"atoms": 120, "thickness_A": 16.7, "surface_cell": {"a": 8.01, "b": 11.38, "gamma": 89.7}}}, "ground_state": {"method": "r²SCAN+U", "program": "dft", "energy_above_hull_meV_per_atom": 21, "magnetic_order": "antiferromagnetic"}, "notes_on_the_results": {"notes": ["In HSE06 the crystal and the slab may have their open shells in different states, so its band edges are less sure.", "In the slab's middle, the orbitals that have a U started from the crystal's own filling. Near its faces they went on from a thinner slab's, which had started from that too. The free atoms were slightly shaken. Some or all of the outer Fe ions ended in another filling than the crystal's. The outer ions' other fillings weren't searched, and one may lie lower.", "Another cut of this face, which the learned potential puts about as low or lower, wasn't calculated to the end or failed a check."]}, "run_times": {"this_property": ["The learned potential PET-OMat, first guess at the structure, which DFT may not use (40 atoms): 16 s on 4 vCPUs (AMD EPYC).", "The learned potential PET-OMat, screening and relaxations of candidate slabs, 5 runs: from 92 s (at most 96 atoms, 1 face) to 6.5 min (at most 96 atoms, 8 faces) on 16 vCPUs, summing to 19 min.", "r²SCAN+U single point, 22 runs (spin-polarised): from 25 s (40 atoms, 3×3×3 k-mesh) to 33 min (200 atoms, 6 k-points, cell with vacuum) on 16 vCPUs, summing to 2.6 h.", "r²SCAN+U single point, 5 runs (spin-polarised, cell with vacuum): from 15 min (120 atoms, 6 k-points) to 3.4 h (200 atoms, 28 k-points) on 32 vCPUs, summing to 6.7 h.", "r²SCAN+U relaxation in a fixed cell, 9 runs (spin-polarised): from 92 s (40 atoms, 30 k-points, 5 steps) to 27 min (120 atoms, 3 k-points, cell with vacuum, 21 steps) on 16 vCPUs, summing to 80 min.", "r²SCAN+U relaxation in a fixed cell, 2 runs (200 atoms, 6 k-points, spin-polarised, cell with vacuum): 16 min (9 steps) and 22 min (11 steps) on 32 vCPUs (AMD EPYC).", "r²SCAN+U single point with band energies (200 atoms, 8 k-points, bands at 17 k-points, spin-polarised, cell with vacuum): 35 min on 32 vCPUs (Intel Xeon).", "r²SCAN+U single point with band energies, 4 runs (spin-polarised): from 20 s (40 atoms, 16 k-points, bands at 1 k-point) to 71 min (200 atoms, 8 k-points, bands at 17 k-points, cell with vacuum) on 16 vCPUs, summing to 88 min.", "HSE06 single point with band energies (40 atoms, 16 k-points, bands at 1 k-point, spin-polarised): 2.9 min on 32 vCPUs (AMD EPYC).", "PBEsol+U single point, 2 runs (40 atoms, 8 k-points, spin-polarised): 16 to 50 s each on 4 vCPUs.", "PBEsol+U search for the lowest filling of the orbitals (40 atoms, 8 k-points, spin-polarised, light settings): 4.3 min on 4 vCPUs (Intel Xeon Platinum 8175M).", "HSE06 single point with band energies (40 atoms, 16 k-points, bands at 1 k-point, spin-polarised): 13 min on 32 vCPUs (AMD EPYC).", "HSE06 single point, with its SCF unconverged, 4 runs (120 atoms, 3 k-points, spin-polarised, cell with vacuum): 46 to 70 min each on 32 vCPUs (Intel Xeon), summing to 3.9 h.", "r²SCAN+U single point, 2 runs (6 k-points, spin-polarised, cell with vacuum): 39 min (120 atoms) and 2.0 h (200 atoms) on 32 vCPUs (Intel Xeon).", "r²SCAN+U relaxation in a fixed cell, with its SCF unconverged (80 atoms, 4 k-points, spin-polarised, cell with vacuum): 11 min on 16 vCPUs (AMD EPYC).", "r²SCAN+U relaxation in a fixed cell (80 atoms, 4 k-points, spin-polarised, cell with vacuum, 6 steps): 72 min on 32 vCPUs (Intel Xeon).", "r²SCAN+U single point, with its SCF unconverged, 5 runs (120 atoms, spin-polarised, cell with vacuum): from 25 min (6 k-points) to 6.8 h (35 k-points) on 32 vCPUs, summing to 12 h.", "r²SCAN+U single point, out of memory, 2 runs (120 atoms, spin-polarised, cell with vacuum): 7 s (6 k-points) and 58 s (35 k-points) on 32 vCPUs.", "HSE06 single point (80 atoms, 4 k-points, spin-polarised, cell with vacuum): 5.2 h on 32 vCPUs (Intel Xeon).", "Together these used 1157 vCPU-hours.", "These runs were for 8 cuts of its faces together."]}}